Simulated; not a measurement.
{"formula": "Tb6NiBr10", "space_group": "P-1", "property": "refractive index and optical absorption", "method": {"name": "r²SCAN+rVV10 by independent particles, moved to HSE06's gap, without excitons, local fields, phonons or spin–orbit coupling", "program": "our DFT code"}, "notes": ["The 4f electrons of Tb are held in the core, so every transition from or to them is missing, and the real crystal can absorb light below these onsets.", "The onsets share the error of HSE06's gap. In our tests on eight compounds of Cr, Fe, Co or Ni without moments, HSE06's gap was always wider than the measured one, by 0.5 to 2.3 eV, about as much as it lay above plain r²SCAN's.", "Coordinates of k are in the reciprocal axes of the conventional cell.", "The remaining notes are on the crystal's structure and ground state.", "Tb is calculated as trivalent, with its 4f electrons held in the core, so their moment and levels are left out. Its PAW file is pslibrary's, regenerated with an added f projector that was set by agreement with VASP."], "caution": "Some of these results are doubtful; see the notes after them.", "values": {"refractive_index_at_long_wavelengths": 2.68, "electronic_permittivity": 7.19, "refractive_index_at_589_nm": 1.74, "refractive_index_at_589_nm_by_polarisation": {"at 46° from c": 1.61, "at 39° from a": 1.86, "at 30° from b": 1.8}, "birefringence_at_long_wavelengths": 0.164, "birefringence_at_589_nm": 0.246, "abbe_number": null, "onset_of_direct_absorption_at_1_per_μm_eV": 0.9, "onset_above_band_gap_eV": 0.11, "onset_of_direct_absorption_at_10_per_μm_eV": 1.14, "direct_absorption_at_589_nm_per_μm": 9.5, "efficiency_of_an_ideal_solar_cell_0.5_μm_thick_by_direct_absorption_percent": 23.6}, "structure": {"cell": {"a": 7.196, "b": 8.998, "c": 8.997, "alpha": 108.64, "beta": 97.29, "gamma": 106.09}, "sites": [["Tb", "2i", 0.0248, 0.6997, 0.9051], ["Tb", "2i", 0.1212, 0.0412, 0.7513], ["Tb", "2i", 0.3643, 0.1383, 0.1795], ["Ni", "1a", 0, 0, 0], ["Br", "2i", 0.0888, 0.3703, 0.8192], ["Br", "2i", 0.2033, 0.7304, 0.6392], ["Br", "2i", 0.2676, 0.0856, 0.4646], ["Br", "2i", 0.3705, 0.4686, 0.2772], ["Br", "2i", 0.4492, 0.8168, 0.0885]], "relaxed_in": "r²SCAN+rVV10", "starting_structure": "a calculated one from the Materials Project"}, "ground_state": {"method": "r²SCAN+rVV10", "program": "our DFT code", "energy_above_hull_meV_per_atom": 0, "magnetic_order_without_4f_moments": "none"}, "notes_on_the_results": {"notes": ["Every transition is moved up by 0.30 eV, which makes the least direct gap 0.88 eV, as in HSE06. The band gap in HSE06 is 0.78 eV, and without phonons nothing is absorbed between the two.", "The transition across r²SCAN+rVV10's least direct gap, at the zone-boundary point k = (0.5, −0.5, 0), is weak: its Kane energy 2|p|²/m is 0.28 eV, as a mean over polarisations. No transition at that point up to 3.0 eV higher has a mean Kane energy of 1 eV.", "Some polarisation reaches 1 per μm at 0.88 eV, and at 1.04 eV all of them do, a spread of 0.16 eV. The first polarisation lies at 4° from c and the last at 7° from a, 79° apart.", "Up to 8 eV, the mean ε₂, smoothed, has 5 peaks, of which the lowest in energy and the most prominent are 7.6 at 1.4 eV, 2.1 at 2.8 eV, 4.0 at 4.4 eV and 4.4 at 5.6 eV.", "Light of 589 nm lies above the direct gap, so the index there is the real part of a complex one, which we haven't tested and which can change fast with the wavelength. The mean index rises by 0.6163 from 656 to 486 nm, for an Abbe number of 1.2, which doesn't count, since the crystal absorbs at or near those wavelengths.", "Sunlight (AM1.5G) offers 55.4 mA/cm² above the band gap of 0.78 eV, of which a film 500 nm thick on a mirror, with no reflection at its front, absorbs 51.2 by direct transitions. With only the radiative loss of a perfect absorber with that gap, a film's efficiency would be 23.6%.", "The remaining notes are on the crystal's structure and ground state.", "At its size, the gap in r²SCAN+rVV10 is typically 20 to 40% too narrow, by our tests, and can be under half the real one."], "on_the_method": {"known_error": "We have no test with 4f electrons held in the core, and in our tests on 54 other crystals with direct gaps over 1.2 eV, it missed the refractive index measured below the gap by 3% on average."}}, "run_times": {"this_property": ["Our DFT code, HSE06 single point with band energies (17 atoms, 16 k-points, bands at 6 k-points): 3.6 min on 32 vCPUs (AMD EPYC).", "Our DFT code, HSE06 single point (17 atoms, 16 k-points): 94 s on 32 vCPUs (AMD EPYC).", "Our DFT code, r²SCAN+rVV10 single point with independent-particle optics, 2 runs (17 atoms, 80 k-points): 43 s (1 k-point for the optics, 63 empty bands) and 14 min (125 empty bands) on 16 vCPUs (AMD EPYC).", "Together these used 6.6 vCPU-hours."]}}